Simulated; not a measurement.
{"formula": "SrNiCu", "space_group": "P-6m2", "property": "relaxed structure and formation energy", "method": {"name": "r²SCAN", "program": "dft", "known_error": "On alloys and other crystals with few anions or none in our tests, it missed measured formation enthalpies by 0.05 eV per atom and volumes by 1.5% on average. Its competing phases and elements may have used any of our builds. Put on one zero, their energies agreed within 0.13 meV per atom in nine of ten, but about one magnetic run in fifty ended in another state."}, "notes": ["A learned potential took the relaxation's first steps, and DFT finished it. No distortion of lower symmetry was looked for, except any that an order of spins or orbitals brings, so the crystal may be unstable against one.", "The hull is built from a list of measured and predicted phases of these elements, in the same method. Most of those were relaxed by a learned potential and then loosely by DFT, which in a few left the potential's cell as it was.", "In our tests the cohesive energies of 22 transition metals missed by 0.4 eV per atom on average, and a compound carries its elements' errors in proportion.", "The states at the Fermi level are averaged over about 0.1 eV.", "The formation energy is relative to fcc Sr (ferromagnetic in r²SCAN, unlike the real metal; the moments lower that metal by about 8 meV per Sr atom), ferromagnetic fcc Ni and fcc Cu.", "Our list of phases has no other structure of this formula, so none was compared."], "values": {"formation_energy_eV_per_atom": 0.052, "energy_above_hull_meV_per_atom": 107, "cohesive_energy_eV_per_atom": 3.4, "band_gap_eV": 0.0, "states_at_fermi_level_per_eV_per_atom": 0.51, "unenhanced_sommerfeld_coefficient_mJ_per_K2_per_mol_of_atoms": 1.2, "density_g_per_cm3": 5.58, "volume_Å3_per_atom": 20.82, "magnetic_order": "none", "dimensions_of_bonding": 3, "is_polar": false, "nearest_neighbours_Å": {"Ni–Cu": 2.36, "Sr–Ni": 3.2}, "neighbours": {"Sr": "6 Ni at 3.20 Å and 6 Cu at 3.20 Å", "Ni": "3 Cu at 2.36 Å and 6 Sr at 3.20 Å", "Cu": "3 Ni at 2.36 Å and 6 Sr at 3.20 Å"}, "lowest_mixture_of_other_formulas": [{"formula": "Sr2Ni3", "space_group": "P-3m1", "share_of_atoms": 0.556, "formation_energy_eV_per_atom": -0.048, "structure_is_from": "OQMD"}, {"formula": "SrCu3", "space_group": "R-3m", "share_of_atoms": 0.444, "formation_energy_eV_per_atom": -0.062, "structure_is_from": "OQMD"}], "energy_above_that_mixture_meV_per_atom": 107}, "structure": {"cell": {"a": 4.088, "c": 4.317}, "sites": [["Sr", "1a", 0, 0, 0], ["Ni", "1d", "1/3", "2/3", 0.5], ["Cu", "1f", "2/3", "1/3", 0.5]], "relaxed_in": "r²SCAN", "before_relaxation": {"source": "a calculated one from the Alexandria database", "space_group": "P-6m2", "cell": {"a": 4.138, "c": 4.33}, "sites": [["Sr", "1a", 0, 0, 0], ["Ni", "1d", "1/3", "2/3", 0.5], ["Cu", "1f", "2/3", "1/3", 0.5]]}}, "notes_on_the_results": {"notes": ["No lower state came from starting with parallel or opposed spins. The first, coarse run had moments, which died in the relaxation."]}, "run_times": {"relaxation_and_ground_state": ["The learned potential PET-OMat, first guess at the structure, which DFT may not use (3 atoms): 10 s on 4 vCPUs (AMD EPYC).", "r²SCAN single point, 10 runs: from 10 s (3 atoms, 800 k-points, light settings) to 54 s (6 atoms, 400 k-points, spin-polarised, light settings) on 4 vCPUs (Intel Xeon), summing to 3.6 min.", "r²SCAN relaxation, 3 runs (3 atoms): from 25 s (9×9×9 k-mesh, spin-polarised, 5 steps) to 50 s (3,840 k-points, 4 steps) on 4 vCPUs (Intel Xeon), summing to 1.7 min.", "r²SCAN single point with band energies (3 atoms, 900 k-points, bands at 258 k-points): 26 s on 4 vCPUs (Intel Xeon).", "Together these used 24 vCPU-minutes."]}}